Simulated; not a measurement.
{"formula": "Sc20O19", "space_group": "I4/m", "property": "plasma frequency and Fermi velocity", "method": {"name": "r²SCAN", "program": "The DFT code and BoltzTraP2 26.3.1", "known_error": "In our tests on 28 metals, its plasma frequencies missed the measured ones by 13% in the median and were mostly too high, most of all in the magnets Fe and FeSn, at 1.7 and 2.6 times the measured."}, "notes": ["BoltzTraP2 interpolated the bands from 4122 irreducible k-points. The sums over the Fermi surface are at 300 K, without spin–orbit coupling. The plasma frequency is Drude's, unscreened. All electrons are taken to have one mean free path λ, which isn't calculated. Correlations that make electrons heavier are left out."], "structure": {"cell": {"a": 9.954, "c": 8.896}, "sites": [["Sc", "4c", 0, 0.5, 0], ["Sc", "4e", 0, 0, 0.253], ["Sc", "8h", 0.1017, 0.1978, 0], ["Sc", "8h", 0.3025, 0.6003, 0], ["Sc", "16i", 0.0985, 0.7056, 0.2526], ["O", "2a", 0, 0, 0], ["O", "4d", 0, 0.5, 0.25], ["O", "8h", 0.098, 0.6993, 0], ["O", "8h", 0.1943, 0.3988, 0], ["O", "16i", 0.1019, 0.2057, 0.2462]], "relaxed_in": "r²SCAN", "starting_structure": "a calculated one from the Materials Project"}, "values": {"plasma_frequency_eV": 3.14, "rms_fermi_velocity_1e5_m_per_s": 3.24, "resistivity_times_mean_free_path_1e-16_ohm_m2": 18.0, "lowest_plasma_frequency_eV": 3.03, "highest_plasma_frequency_eV": 3.34, "resistivity_times_mean_free_path_along_best_axis_1e-16_ohm_m2": 16.7, "resistivity_times_mean_free_path_along_worst_axis_1e-16_ohm_m2": 18.7}, "ground_state": {"method": "r²SCAN", "program": "dft", "energy_above_hull_meV_per_atom": 86, "magnetic_order": "none"}, "notes_on_the_results": {"notes": ["The plasma frequency is 3.03 eV in the ab plane and 3.34 along c, with a root mean square of 3.14. On their own k-mesh, these sums have 0.41 states per eV and atom at the Fermi level.", "The resistivity times λ is 18.7 × 10⁻¹⁶ Ω m² in the ab plane and 16.7 along c, with a harmonic mean of 18.0."]}, "run_times": {"this_property": ["r²SCAN single point with band energies, 13 runs (39 atoms, 96 k-points): from 20 s (bands at 32 k-points) to 4.8 min (bands at 1,404 k-points) on 16 vCPUs (AMD EPYC), summing to 29 min.", "BoltzTraP2, band interpolation and Boltzmann transport, 5 runs (39 atoms): from 4 s (13 bands, 32 irreducible k-points) to 19 s (15 bands, 1,404 irreducible k-points) on 4 vCPUs (AMD EPYC), summing to 36 s.", "BoltzTraP2, band interpolation and Boltzmann transport (39 atoms, 15 bands, 4,122 irreducible k-points): 62 s on 32 vCPUs (AMD EPYC).", "Together these used 8.4 vCPU-hours."]}}